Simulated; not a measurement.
{"formula": "KCuI2Br6", "space_group": "P-1", "property": "spin–orbit splittings at the band edges", "method": {"name": "r²SCAN with spin–orbit coupling", "program": "dft", "known_error": "In our tests on 11 semiconductors with no atom heavier than tellurium, r²SCAN's split-off energies were typically 5% under the measured ones (in Carrier and Wei, arXiv:cond-mat/0403409), while its gaps are usually too narrow, and its spin splittings have had only one test against measurement (Sakano et al., arXiv:1205.3005)."}, "notes": ["The bands, and so the gap, were made self-consistent with spin–orbit coupling, with no atom moved.", "The crystal has an inversion, which with time reversal keeps every level twofold, so no band's spins are split.", "The ground state's gap with the coupling is from another run, whose band edges were sought in another way.", "Coordinates of k are in the reciprocal axes of the conventional cell.", "The remaining notes are on the crystal's structure and ground state.", "r²SCAN+rVV10 puts Cu's and Ag's filled d levels too high, so such a compound's gap is typically 1 to 2 eV too narrow, and can close.", "With spin–orbit coupling a gap in r²SCAN+rVV10 is usually too narrow, so it needn't be nearer the real one than the gap without."], "caution": "Some of these results are doubtful; see the notes after them.", "values": {"r²SCAN_gap_without_the_coupling_eV": 0.13, "r²SCAN_gap_with_the_coupling_eV": 0.05, "valence_top_at": "zone-boundary point k = (0.5, 0, 0)", "conduction_bottom_at": "near k = (0.27, −0.51, 0.28)", "valence_spin_splitting_meV": 0, "valence_spin_splitting_coefficient_α_eV_Å": 0, "conduction_spin_splitting_meV": 0, "conduction_spin_splitting_coefficient_α_eV_Å": 0}, "structure": {"cell": {"a": 6.805, "b": 7.383, "c": 7.984, "alpha": 98.32, "beta": 109.84, "gamma": 109.35}, "sites": [["K", "1a", 0, 0, 0], ["Cu", "1g", 0, 0.5, 0.5], ["I", "2i", 0.3279, 0.7236, 0.1486], ["Br", "2i", 0.1492, 0.7893, 0.4046], ["Br", "2i", 0.185, 0.3322, 0.3899], ["Br", "2i", 0.4613, 0.7042, 0.8761]], "relaxed_in": "r²SCAN+rVV10", "starting_structure": "a calculated one from the Alexandria database"}, "ground_state": {"method": "r²SCAN+rVV10", "program": "dft", "energy_above_hull_meV_per_atom": 79, "magnetic_order": "none"}, "notes_on_the_results": {"notes": ["In so narrow a gap the coupling may have inverted the bands, which this calculation doesn't check.", "Without the coupling, the valence edge at the zone-boundary point k = (0.5, 0, 0) has three levels within 271 meV. With it, the second pair of levels there lies 369 meV lower than the first, and the third 612 meV lower. The closest fit to one threefold level has a split-off energy of 444 meV, with the reverse of the coupling's sign in p orbitals. That doesn't count as a value, since the fit misses one of the levels by 56 meV.", "Without the coupling, the conduction edge isn't a threefold level that lies clear of the other bands, so it gets no split-off energy.", "The remaining notes are on the crystal's structure and ground state.", "Spin–orbit coupling takes the ground state's density of states at the Fermi level from 0.00 to 0.17 per eV per atom."]}, "run_times": {"this_property": ["r²SCAN single point (10 atoms, 36 k-points): 18 s on 4 vCPUs (Intel Xeon).", "r²SCAN single point (10 atoms, 120 k-points): 12 s on 16 vCPUs (Intel Xeon).", "r²SCAN single point with band energies, 3 runs (10 atoms, 80 k-points): from 5 s (bands at 112 k-points) to 20 s (bands at 240 k-points) on 16 vCPUs, summing to 42 s.", "r²SCAN+SOC single point with band energies (10 atoms, 48 k-points, with a search for the band edges over many further k-points): 22 s on 16 vCPUs (Intel Xeon).", "Together these used 21 vCPU-minutes."]}}